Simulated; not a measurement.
{"formula": "HfO2", "space_group": "Pnma", "property": "point defect", "of": {"defect": "interstitial Hf"}, "method": {"name": "r²SCAN supercell at one k-point, searched from several starting structures in PBEsol, corrected for its size, and set against HSE06's band edges", "program": "VASP 6.6.1, with our DFT code for the band edges and the permittivity, and pydefect 0.10.1 for the correction"}, "notes": ["Charges from +4 to +2 were calculated, in a supercell of 96 atoms whose images lie 10.8 Å apart. There, at one mean-value k-point, away from Γ, VASP relaxed ten defect structures with PBEsol, and then, with r²SCAN, the best at each charge that the defect held. A relaxation stops, often at its first step in the second functional, once it is predicted to gain under 4 meV more in the first or 8 meV in the second, and that gain is counted. One that runs out of steps may have up to 50 meV left. The size correction (after Kumagai and Oba) uses a static permittivity of 25 to 27 by axis.", "Where Hf has a partly filled d or f shell, its levels are less sure, since r²SCAN misplaces such a shell.", "The remaining notes are on the crystal's structure and ground state.", "The gap in r²SCAN is typically 20 to 30% too narrow, by our tests."], "caution": "Some of these results are doubtful; see the notes after them.", "structure": {"cell": {"a": 5.541, "b": 3.317, "c": 6.468}, "sites": [["Hf", "4c", 0.2479, 0.25, 0.109], ["O", "4c", 0.3602, 0.25, 0.4244], ["O", "4c", 0.4775, 0.25, 0.8404]], "relaxed_in": "r²SCAN", "starting_structure": "a calculated one from the Materials Project"}, "values": {"host_band_gap_eV": 4.98, "stable_charges": [4, 3, 2, 1], "further_charges_may_be_stable": true, "transition_levels": [{"charges": "+4/+3", "above_valence_band_eV": 2.58, "below_conduction_band_eV": 2.4}, {"charges": "+3/+2", "above_valence_band_eV": 2.94, "below_conduction_band_eV": 2.04}, {"charges": "+2/+1", "above_valence_band_eV": null, "below_conduction_band_eV": null}], "formation_energy_with_fermi_level_at_valence_band_top_eV": {"+4": -4.22, "+3": -1.64, "+2": 1.29, "+1": null}, "formation_energy_with_fermi_level_in_mid_gap_eV": 5.74, "growth_for_these_energies": {"favours_the_defect": "most", "chemical_potentials_from_elements_at_0_K_eV": {"Hf": -0.12}, "in_equilibrium_with": ["solid Hf₃O (structure by analogy)"]}, "opposite_growth": {"chemical_potentials_from_elements_at_0_K_eV": {"Hf": -8.86}, "in_equilibrium_with": ["O₂ gas at 1000 K and 1 bar"], "adds_to_formation_energy_eV": 8.74}, "unpaired_electrons": {"+4": 0, "+3": 1, "+2": 0}, "capture_of_a_carrier": {"charge_before": 3, "captures": "hole", "zero_phonon_line_eV": 2.58, "relaxation_energy_eV": 1.16, "mean_phonon_energy_meV": null, "huang_rhys_factor": null, "classical_barrier_to_nonradiative_capture_eV": null, "emission_peak_if_radiative_eV": 1.42, "emission_width_at_300_K_eV": 0.63}}, "ground_state": {"method": "r²SCAN", "program": "our DFT code", "energy_above_hull_meV_per_atom": 116, "magnetic_order": "none"}, "notes_on_the_results": {"notes": ["Aligned by the mean electrostatic potential, HSE06's valence-band top lies 0.70 eV below r²SCAN's, and its conduction-band bottom 0.35 eV above r²SCAN's, whose gap is 3.93 eV with the supercell's settings. These values leave out spin–orbit coupling, which narrows the ground state's gap by 0.05 eV. Unless it is said below, a deep level stays put while those edges move, so its depth changes by that edge's shift.", "The level (+2/+1) isn't settled: at a charge of +1, its electron might trap itself in so polar a crystal, and no distortion that would trap it was calculated. It isn't known whether the defect can turn negative.", "At a charge of +4, it has 7 O at 1.89 to 2.12 Å, and one O atom has moved 0.8 Å away from it. At a charge of +3, with one unpaired electron and 67% of the atoms' spin on two Hf, it has 7 O at 1.95 to 2.36 Å, and one Hf atom has moved 1.2 Å away from it. At a charge of +2, it has 6 O at 1.99 to 2.40 Å, and one Hf atom has moved 1.1 Å away from it.", "From its element at 0 K, whatever else that would form, it costs 0.12 eV less.", "At a charge of +3 the defect can capture a hole from the valence-band top, which frees 2.58 eV. The atoms then rearrange, by 45.1 amu^½ Å in mass-weighted distance, and give 1.16 eV to phonons, so the emission peaks at 1.42 eV. Of that relaxation, 0.16 eV is the correction for the cell's size, mostly for the ions' polarisation beyond it. The motion and its forces are only those within the cell. An atom moves by 1.5 Å or more, so that distance is too long if a like site lies nearer. By the forces that set off that motion, the phonons' mean energy is 42 meV, and so the Huang–Rhys factor is 28. That makes the band 0.52 eV wide at half its height in the cold, and 0.63 eV at 300 K. The two states' parabolas cross 0.43 eV up, which is the classical barrier to capture without light. Any error in HSE06's gap passes into these energies. One pair of parabolas doesn't describe so long a move, so the phonons' energy, the Huang–Rhys factor and the barrier can't be trusted. This isn't the light of a transition within Hf's own d or f shells, which wasn't calculated. The hole is taken from its band's edge, though by this method it first traps itself in this crystal, by 0.35 eV, which would lower the zero-phonon line by as much. In our tests in GaN, this method's emission peaks were 0.15 to 0.9 eV too low.", "These further numbers aren't settled. With a calculated band mass of 0.91 free-electron masses, a hydrogen-like model would bind the electron at a charge of +1 by roughly 0.072 eV.", "Whether a charge more negative than +1 is stable isn't known, since that turns on an energy that this method can't give.", "These numbers aren't settled, and are only for information. With the Fermi level at the valence-band top, the formation energy came out at 6.20 eV or less at a charge of +1 and 11.16 eV or less at 0. A bound isn't a run's energy, but that of the next charge with a weakly bound carrier added.", "O₂ is taken as no richer than at 1000 K and 1 bar, and all else is at 0 K. With the Fermi level less than 1.05 eV above the valence-band top its energy is below zero, so it would form until it had pushed the Fermi level back.", "The size correction reaches 1.9 eV, so the energy at a charge of +4 is less sure. Each charge's spin was chosen at a k-point that splits degenerate levels, and in PBEsol unless another came close there, so a higher one may be the true one. Only its likeliest places were calculated, so a lower one may have been missed. Only the nearest neighbours are listed, so longer bonds may be left out. HSE06 often makes so wide a gap too narrow, by a few tenths of an eV or, in the widest, by over 2 eV, so levels may lie further from one edge or both than is given, and one just inside the true gap may be missed. The edges' error also passes into the formation energies of charged states, and of those with a shallow or localised carrier.", "The remaining notes are on the crystal's structure and ground state.", "The crystal lies 116 meV per atom above another structure of this formula, a measured one (COD 1528988) in space group P2_1/c."], "on_the_method": {"known_error": "This sort of defect wasn't checked systematically, but donors' levels deeper than 0.1 eV were 0.4 eV from measured ones on average, and anion vacancies' 0.6 eV; formation energies were 0.5 eV off for Schottky and Frenkel pairs, nearly all in halides, and a like calculation of neutral oxygen vacancies was 0.8 eV off."}}, "run_times": {"this_property": ["Our DFT code, r²SCAN single point (12 atoms, 72 k-points): 4 s on 4 vCPUs (Intel Xeon 6975P-C).", "Our DFT code, HSE06 single point (12 atoms, 54 k-points): 21 s on 16 vCPUs (AMD EPYC).", "Our DFT code, r²SCAN single point with band energies (12 atoms, 250 k-points, bands at 4 k-points): 8 s on 4 vCPUs (AMD EPYC 9R45).", "Our DFT code, r²SCAN DFPT Γ-point phonons, permittivity and Born charges with their ground state (12 atoms, 72 k-points, further k-points of its own for the field's response): 21 s on 16 vCPUs (AMD EPYC).", "pydefect, finite-size charge corrections, 15 runs: 2 s each on 4 vCPUs, summing to 30 s.", "Its runs, timed or not, include those on the perfect crystal, and any on an element, but not those behind its hull of competing phases."]}}